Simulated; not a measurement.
{"formula": "Ba2BiTaO6", "space_group": "C2/m", "property": "doping limits", "method": {"name": "r²SCAN supercells of the charged native defects, at one k-point, corrected for their size, and set against HSE06's band edges", "program": "VASP 6.6.1, with our DFT code for the band edges and the permittivity, and pydefect 0.10.1 for the correction", "known_error": "Where two crystals' limits differed by 0.75 eV or more, the one with the lower value had reached the higher measured carrier density in 26 of 26 p-type pairs, mostly against three oxides, and 36 of 47 n-type ones, and in wide gaps the limits can be too hopeful by 0.7 eV or more."}, "notes": ["The limits are from vacancies of Ba, Bi, Ta and O; interstitial Ba, Bi, Ta and O; the antisites O on Ba, O on Ta, O on Bi, Ba on O, Ta on O, Ta on Ba, Ta on Bi, Bi on O, Bi on Ba, Ba on Bi and Bi on Ta. Net charges are in brackets, with any spin. With its electrons paired, each is taken at its usual charges, or, if it has none, at growing charges of both signs, up to one that is too great for it, and beyond 4 only as far as its ions' full charges lead. Unpaired electrons are tried where one of those states has a level for them. A listed state needn't be the defect's stable one anywhere in the gap, and at a high charge may include carriers that the host traps beside it. The supercell has 60 atoms, and its images lie 10.5 Å apart. There, at one mean-value k-point, away from Γ, VASP relaxed 104 defect structures with PBEsol, and then, with r²SCAN, each defect's best at each charge that it held. A relaxation stops, often at its first step in the second functional, once it is predicted to gain under 4 meV more in the first or 8 meV in the second, and that gain is counted. One that runs out of steps may have up to 50 meV left. The size correction (after Kumagai and Oba) uses a static permittivity of 86 to 122 by axis.", "A limit is the Fermi level at which the first of these native defects costs nothing, and says nothing of whether a dopant dissolves or is shallow.", "The remaining notes are on the crystal's structure and ground state.", "With spin–orbit coupling a gap in r²SCAN is usually too narrow, so it needn't be nearer the real one than the gap without."], "caution": "Some of these results are doubtful; see the notes after them.", "values": {"host_band_gap_eV": 3.53, "p_type_limit_above_valence_band_eV": 0.8, "n_type_limit_below_conduction_band_eV": null, "growth_for_these_limits": "the best for each doping"}, "structure": {"cell": {"a": 10.462, "b": 6.046, "c": 6.11, "beta": 125.29}, "sites": [["Ba", "4i", 0.2488, 0, 0.7442], ["Bi", "2a", 0, 0, 0], ["Ta", "2d", 0, 0.5, 0.5], ["O", "4i", 0.2712, 0, 0.2073], ["O", "8j", 0.0347, 0.2678, 0.3073]], "relaxed_in": "r²SCAN", "starting_structure": "a calculated one from the Materials Project"}, "ground_state": {"method": "r²SCAN", "program": "our DFT code", "energy_above_hull_meV_per_atom": 10, "magnetic_order": "none"}, "notes_on_the_results": {"notes": ["The perfect crystal gains by a distortion that a defect or a carrier set off in another calculation, so it is probably unstable at 0 K, and these numbers are for the undistorted form.", "Aligned by the mean electrostatic potential, HSE06's valence-band top lies 0.50 eV below r²SCAN's, and its conduction-band bottom 0.20 eV above r²SCAN's, whose gap is 2.84 eV with the supercell's settings. These values leave out spin–orbit coupling, which narrows the ground state's gap by 0.59 eV. HSE06 can make a gap this wide too narrow, and both limits too hopeful. In our tests the limits were up to 0.7 eV too hopeful in main-group oxides and nitrides, and the gaps fell shortest in salts, while those of titanates and a tantalate were about right. The chemical potentials are bounded by the crystal's competing phases, calculated in our DFT code with r²SCAN at 0 K, and by O₂ at 1000 K and 1 bar, with free energies from CODATA and the NIST-JANAF tables. Any lower form of its own formula is ignored. These energies put the crystal 10 meV per atom above its competing phases of other formulas, which is within the functional's error, so it is taken as level with them, which narrows the chemical potentials' range or fixes them.", "p-type limit: 0.80 eV, counted from the valence-band top into the gap. With the Fermi level there, Ta on Bi (2+) costs nothing. This is with chemical potentials, counted from the elements at 0 K, of −4.87 eV for Ba, −1.72 eV for Bi, −9.58 eV for Ta and −1.13 eV for O, in equilibrium with solid Ba₂Bi₂O₅ from the Materials Project, solid BaBi₂O₄ (structure by analogy), solid Ba₅Ta₄O₁₅ from the Materials Project and solid BaBiO₃ from the Materials Project. The limit depends on how stable solid BaBi₂O₄ really is, for which only a predicted structure was used.", "In that growth, with the Fermi level at the valence-band top, the formation energies, in the order in which the donors would pin it, are −1.61 eV for Ta on Bi (2+), −0.72 eV for the O vacancy (2+), −0.60 eV for Bi on Ba (3+), 0.29 eV for Bi on Ba (+), 1.40 eV for Ta on Ba (3+), 4.17 eV for interstitial Ta (5+), 4.09 eV for Bi on O (4+, spin 1/2), 3.96 eV for interstitial Bi (3+), 1.62 eV for the O vacancy (+, spin 1/2), 3.41 eV for Ta on Ba (2+, spin 1/2), 5.23 eV for Bi on O (3+), 5.52 eV for interstitial Bi (2+, spin 1/2), 7.03 eV for Bi on O (2+, spin 1/2) and 8.35 eV for Bi on O (+). For interstitial Ba (2+), interstitial Ta (4+), interstitial Bi (5+), a lower form of interstitial Bi (3+), Ba on O (2+), Ba on O (4+), Ta on O (+), Ta on O (3+), Ta on O (5+), Ta on O (7+), a lower form of Bi on O (+) and Bi on O (5+) there is only a rough estimate from PBEsol, by which each would pin the Fermi level later. Ta on Bi (2+) has 6 O at 2.03 Å, where Bi had 6 O at 2.34 Å.", "n-type limit: not settled, since the whole cell rearranged around O on Ta (7−) and O on Bi (5−), which might pin first. The structures that did settle put it at 1.83 eV or more, counted from the conduction-band bottom into the gap. With the Fermi level at that value, the Bi vacancy (3−) costs nothing. This is with chemical potentials, counted from the elements at 0 K, of −3.73 eV for Ba, 0.00 eV for Bi, −6.71 eV for Ta and −2.27 eV for O, in equilibrium with elemental Bi, solid Ba₂Bi₂O₅ from the Materials Project, solid BaBi₂O₄ (structure by analogy) and solid Ba₅Ta₄O₁₅ from the Materials Project.", "In that growth, with the Fermi level at the conduction-band bottom, the formation energies, in the order in which the acceptors would pin it, are −5.48 eV for the Bi vacancy (3−), −3.24 eV for the Ba vacancy (2−), −3.19 eV for Bi on Ta (2−), −7.63 eV for the Ta vacancy (5−), −5.41 eV for O on Ba (4−), −2.41 eV for interstitial O (2−), −1.15 eV for Ba on Bi (−), −0.93 eV for Bi on Ta (−, spin 1/2), −2.78 eV for O on Ba (3−, spin 1/2), −2.05 eV for O on Bi (3−), −0.39 eV for O on Ba (2−), 1.72 eV for O on Ta (3−), 1.31 eV for O on Bi (2−, spin 1/2), 4.31 eV for O on Ta (2−, spin 1/2), 4.04 eV for O on Bi (−) and 6.79 eV for O on Ta (−). For O on Ta (5−), O on Ta (4−), Ba on O (2−), Ba on O (4−), Ta on O (−), Ta on O (3−), Bi on O (−) and Bi on O (3−) there is only a rough estimate from PBEsol, by which each would pin the Fermi level later. Around the Bi vacancy (3−), its 6 nearest O (at first 2.34 Å away) move about 0.1 Å outwards.", "O on Ba (2+), O on Ba (+), O on Ta (+), O on Bi (+) and Bi on Ba (2+) are left out, since each doesn't hold that charge here, and takes electrons from the valence band or from distant atoms. Whether a defect holds a charge was tested only in PBEsol or r²SCAN, so a state that is left out might be held with the Fermi level between r²SCAN's band edge and HSE06's.", "The remaining notes are on the crystal's structure and ground state.", "Without spin–orbit coupling, a wide gap in r²SCAN of an oxide of Bi is typically within about 10% of the measured edge of absorption."]}, "run_times": {"this_property": ["Our DFT code, r²SCAN single point (10 atoms, 4×4×4 k-mesh): 7 s on 4 vCPUs (AMD EPYC).", "Our DFT code, HSE06 single point with band energies (10 atoms, 4×4×4 k-mesh, bands at 1 k-point): 62 s on 16 vCPUs (AMD EPYC).", "Our DFT code, r²SCAN single point with band energies (10 atoms, 5×5×5 k-mesh, bands at 4 k-points): 13 s on 4 vCPUs (AMD EPYC).", "Our DFT code, r²SCAN DFPT Γ-point phonons, permittivity and Born charges with their ground state (10 atoms, 105 k-points, further k-points of its own for the field's response): 30 s on 16 vCPUs (AMD EPYC).", "Our DFT code, r²SCAN DFPT Γ-point phonons with their ground state (10 atoms, 7×7×7 k-mesh): 33 s on 16 vCPUs (AMD EPYC).", "pydefect, finite-size charge corrections, 134 runs: 2 to 6 s each on 4 vCPUs, summing to 6.5 min.", "Its runs, timed or not, include those on the perfect crystal, and any on an element, but not those behind its hull of competing phases."]}}